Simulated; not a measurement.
{"formula": "PbZrO3", "space_group": "Pbam", "property": "point defect", "of": {"defect": "interstitial Pb"}, "method": {"name": "r²SCAN supercell at one k-point, searched from several starting structures in PBEsol, relaxed in VASP, given its energies by single points in our DFT code, corrected for its size, and set against HSE06's band edges, with VASP's changes of energy in a larger supercell of 160 atoms", "program": "VASP 6.6.1 for the supercells' structures, with our DFT code for their energies, our DFT code for the band edges and the permittivity, and pydefect 0.10.1 for the correction", "known_error": "This sort of defect wasn't checked systematically, but donors' levels deeper than 0.1 eV were 0.4 eV from measured ones on average, and anion vacancies' 0.6 eV; formation energies were 0.5 eV off for Schottky and Frenkel pairs, nearly all in halides, and a like calculation of neutral oxygen vacancies was 0.8 eV off; those tests had no larger supercell. All those tests but the oxygen vacancies' had VASP's energies for the supercells, and not our DFT code's. The cells weren't relaxed again in our DFT code, which would usually change the energies only slightly. A capture's relaxation and emission peak are more sensitive to that."}, "notes": ["Charges from +4 to −4 were calculated, in a supercell of 80 atoms whose images lie 10.1 Å apart. There, at one mean-value k-point, away from Γ, VASP relaxed 97 defect structures with PBEsol, and then, with r²SCAN, the best at each charge that the defect held. A relaxation stops, often at its first step in the second functional, once it is predicted to gain under 4 meV more in the first or 8 meV in the second, and that gain is counted. One that runs out of steps may have up to 50 meV left. The size correction (after Kumagai and Oba) uses a static permittivity of 45 to 153 by axis.", "Each charge's spin was chosen at a k-point that splits degenerate levels, and in PBEsol unless another came close there, so a higher one may be the true one. Only its likeliest places were calculated, so a lower one may have been missed. Only the nearest neighbours are listed, so longer bonds may be left out. In such a compound of Pb, HSE06's gap may be too wide as well as too narrow, and the levels' depths err with it. The edges' error also passes into the formation energies of charged states, and of those with a shallow or localised carrier.", "The remaining notes are on the crystal's structure and ground state.", "The gap in r²SCAN is typically 20 to 30% too narrow, by our tests.", "With spin–orbit coupling a gap in r²SCAN is usually too narrow, so it needn't be nearer the real one than the gap without."], "caution": "Some of these results are doubtful; see the notes after them.", "values": {"host_band_gap_eV": 3.86, "stable_charges": null, "transition_levels": [{"charges": "+4/+2", "above_valence_band_eV": 1.55, "below_conduction_band_eV": 2.31}, {"charges": "+2/0", "above_valence_band_eV": null, "below_conduction_band_eV": null}, {"charges": "0/-1", "above_valence_band_eV": null, "below_conduction_band_eV": null}, {"charges": "-1/-2", "above_valence_band_eV": 3.02, "below_conduction_band_eV": 0.84}, {"charges": "-2/-4", "above_valence_band_eV": 3.47, "below_conduction_band_eV": 0.39}], "formation_energy_with_fermi_level_at_valence_band_top_eV": {"+4": -2.94, "+3": -1.03, "+2": 0.16, "+1": 3.2, "0": null, "-1": 9.0, "-2": 12.02, "-3": 15.8, "-4": 18.96}, "formation_energy_with_fermi_level_in_mid_gap_eV": 4.01, "growth_for_these_energies": {"favours_the_defect": "most", "chemical_potentials_from_elements_at_0_K_eV": {"Pb": 0.0}, "in_equilibrium_with": ["the phases into which the crystal would decompose, in its place", "elemental Pb"]}, "opposite_growth": {"chemical_potentials_from_elements_at_0_K_eV": {"Pb": -1.4}, "in_equilibrium_with": ["the phases into which the crystal would decompose, in its place", "O₂ gas at 1000 K and 1 bar", "solid PbO from the Materials Project"], "adds_to_formation_energy_eV": 1.39}, "unpaired_electrons": {"+4": 0, "+2": 0, "0": 0, "-1": 1, "-2": 0, "-4": 0}}, "structure": {"cell": {"a": 5.917, "b": 11.825, "c": 8.221}, "sites": [["Pb", "4g", 0.2027, 0.1302, 0], ["Pb", "4h", 0.1936, 0.1243, 0.5], ["Zr", "8i", 0.2397, 0.3762, 0.2504], ["O", "4e", 0, 0, 0.2964], ["O", "4f", 0, 0.5, 0.269], ["O", "4g", 0.1987, 0.9031, 0], ["O", "4h", 0.2233, 0.8444, 0.5], ["O", "8i", 0.0328, 0.2383, 0.2205]], "relaxed_in": "r²SCAN", "starting_structure": "a measured one from the Crystallography Open Database"}, "ground_state": {"method": "r²SCAN", "program": "our DFT code", "energy_above_hull_meV_per_atom": 34, "magnetic_order": "none"}, "notes_on_the_results": {"notes": ["Aligned by the mean electrostatic potential, HSE06's valence-band top lies 0.44 eV below r²SCAN's, and its conduction-band bottom 0.14 eV above r²SCAN's, whose gap is 3.27 eV with the supercell's settings. These values leave out spin–orbit coupling, which narrows the ground state's gap by 0.29 eV. Unless it is said below, a deep level stays put while those edges move, so its depth changes by that edge's shift.", "The formation energies and levels are from single points in our DFT code with r²SCAN, at the same k-point, on the structures that VASP relaxed: the perfect cell's and the defect's at charges of +4, +3, +2, +1, 0, −1, −2, −3 and −4. The elements' energies are our DFT code's too, as the chemical potentials are. The structures, the spins, the orbitals that decide which states count, the changes in the larger supercell and the relaxation that follows a capture are VASP's. So are r²SCAN's own gap and band edges above.", "With r²SCAN, VASP also relaxed the states that are stable or nearly so in a larger supercell, of 160 atoms whose images lie 14.4 Å apart, and corrected them likewise. That changed their energies by −0.27 eV at +4, +0.07 eV at +3, +0.12 eV at +2, +0.18 eV at +1, +0.31 eV at 0, −0.11 eV at −1, −0.12 eV at −2, −0.12 eV at −3 and −0.21 eV at −4. The results include those changes, while the structures, the relaxation that follows a capture and any other state's energy are the first cell's. Counting from the valence-band top, the first cell alone gave (+4/+2) at 1.35 eV; (+2/0) at 2.92 eV; (0/−2) at 3.14 eV; (−2/−4) at 3.51 eV. Not all of that is settled. A still larger cell might move (+4/+2) and the formation energy by up to as much again, either way.", "The level (+4/+2) takes more than one electron at once (negative U), and there the charge +3 lies 0.36 eV higher. The level (−2/−4) takes more than one electron at once (negative U), and there the charge −3 lies 0.31 eV higher.", "At a charge of +2, it has 4 O at 2.35 to 2.50 Å and 1 Pb at 2.81 Å, and one Pb atom has moved 1.1 Å away from it. At a charge of +4, it has 4 O at 2.18 to 2.23 Å, and one Pb atom has moved 1.4 Å away from it. At a charge of −1, with one unpaired electron and 57% of the atoms' spin on three Pb, it has 2 O at 2.39 Å and 2 Pb at 2.86 Å. At a charge of −2, it has 2 O at 2.40 Å, 2 Pb at 2.84 Å and 2 Zr at 2.93 Å. At a charge of −4, it has 2 Pb at 2.75 Å, 4 O at 2.87 to 2.93 Å and 4 Zr at 2.89 to 2.91 Å, and 3 O atoms have moved 0.8 to 1.0 Å away from it.", "At a charge of 0 it or the atoms near it can rearrange, but the best such structure that was found misses being stable by 0.12 eV where it comes nearest: it has 4 O at 2.40 to 2.53 Å and 1 Pb at 2.84 Å, and one O atom has moved 0.9 Å away from it.", "These energies put the crystal 34 meV per atom above its competing phases of other formulas, so it is taken as level with them, which narrows the chemical potentials' range or fixes them.", "No figures are given for its capture of an electron at a charge of +4, since the larger supercell changed the energies of the two charges very unequally, but the atoms' relaxation between them was calculated only in the smaller one.", "At a charge of +2, 0, −2 and −4 at least one starting structure didn't settle, or rearranged the whole cell, and is left out.", "The closed shell at a charge of 0 came out unstable beside a stable open one, from whose structure it wasn't started. So a lower form or spin of it may have been missed, and its energy and levels aren't settled.", "These numbers aren't settled, and are only for information. The charges that came out stable are +4, +2, −1, −2 and −4. With the Fermi level at the valence-band top, the formation energy came out at 6.18 eV at a charge of 0. Counted from the valence-band top, the runs put the level (+2/−1) at 2.95 eV.", "O₂ is taken as no richer than at 1000 K and 1 bar, and all else is at 0 K. With the Fermi level less than 0.74 eV above the valence-band top its energy is below zero, so it would form until it had pushed the Fermi level back.", "The remaining notes are on the crystal's structure and ground state.", "The ground state's band edges weren't searched for again with spin–orbit coupling, so its gap with that may be too wide."]}, "run_times": {"this_property": ["Our DFT code, r²SCAN single point, 11 runs: from 17 s (40 atoms, 16 k-points) to 67 s (81 atoms, 1 k-point, spin-polarised, charged cell) on 4 vCPUs, summing to 7.3 min.", "Our DFT code, HSE06 single point with band energies (40 atoms, 18 k-points, bands at 5 k-points): 3.3 min on 32 vCPUs (AMD EPYC).", "Our DFT code, r²SCAN single point with band energies (40 atoms, 32 k-points, bands at 4 k-points): 9 s on 16 vCPUs (AMD EPYC).", "Our DFT code, r²SCAN DFPT Γ-point phonons, permittivity and Born charges with their ground state (40 atoms, 16 k-points, further k-points of its own for the field's response): 2.6 min on 16 vCPUs (AMD EPYC).", "Our DFT code, r²SCAN DFPT Γ-point phonons with their ground state (40 atoms, 72 k-points): 5.9 min on 16 vCPUs (AMD EPYC).", "pydefect, finite-size charge corrections, 100 runs: 2 to 4 s each on 4 vCPUs, summing to 4.2 min.", "Its runs, timed or not, include those on the perfect crystal, and any on an element, but not those behind its hull of competing phases."]}}